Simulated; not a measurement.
{"material": "amorphous Si₆₇La₁₉Al₁₄ oxynitride with 30% N", "nominal_atomic_percent": {"Al": 5.39, "La": 7.32, "N": 18.44, "O": 43.03, "Si": 25.81}, "how_its_cells_were_made": "The learned potential PET-MAD-S 1.6 cooled 6 melts of about 100 atoms (starting temperature 3700 to 4200 K) at 81 to 93 K/ps, with its pressure corrected to DFT's, to 45% of their starting temperature, and then to 300 K in a few ps. VASP, in r²SCAN+rVV10 without spin, then relaxed each glass's atoms and volume at 0 K. Springs kept the hot anions from pairing. So fast a quench leaves more disorder than a real glass has, and the composition may really crystallise or unmix.", "cell": "Number 3 of 6. One cell's values scatter about the glass's.", "atoms_in_the_cell": {"Al": 5, "La": 8, "N": 19, "O": 43, "Si": 26}, "structure": {"method": "A learned potential's quench, last relaxed in r²SCAN+rVV10 by our DFT code.", "cubic_cell_side_angstrom": 11.026, "positions_angstrom": {"Al": [[9.11, 5.11, 3.01], [2.6, 1.01, 6.08], [5.39, 6.51, 6.63], [2.16, 1.82, 1.22], [5.24, 7.89, 3.84]], "La": [[8.23, 2.02, 2.37], [1.84, 5.68, 7.82], [9.48, 9.83, 10.17], [8.29, 2.73, 10.15], [10.75, 8.05, 3.96], [5.56, 9.62, 0.67], [2.74, 5.83, 0.7], [2.29, 3.23, 3.97]], "N": [[6.71, 9.03, 4.22], [6.77, 2.27, 6.11], [7.32, 10.35, 6.87], [5.66, 6.29, 3.06], [6.27, 8.1, 6.76], [5.05, 7.02, 0.2], [4.17, 7.08, 5.28], [9.57, 7.52, 10.91], [5.17, 3.33, 3.73], [9.49, 5.05, 9.54], [2.03, 1.4, 10.48], [2.57, 0.47, 4.28], [1.72, 7.55, 5.17], [4.13, 9.27, 2.94], [1.2, 9.48, 2.86], [7.62, 4.25, 3.4], [6.09, 5.04, 5.75], [5.41, 0.5, 4.36], [9.48, 1.33, 6.45]], "O": [[8.68, 4.38, 5.97], [7.76, 1.26, 8.57], [2.86, 10.57, 1.05], [2.58, 5.66, 3.15], [0.29, 5.51, 0.53], [1.11, 1.93, 5.93], [9.98, 2.21, 3.94], [4.91, 4.59, 1.24], [8.84, 0.96, 0.27], [0.16, 1.95, 8.45], [8.22, 0.27, 4.27], [8.3, 6.63, 7.58], [7.52, 8.58, 1.08], [9.97, 8.71, 8.11], [6.31, 2.49, 1.08], [8.9, 8.29, 5.71], [0.79, 6.69, 9.43], [2.37, 0.08, 7.5], [6.74, 10.94, 2.15], [3.82, 9.7, 5.54], [3.92, 2.17, 5.86], [2.52, 7.93, 1.1], [10.99, 3.93, 6.72], [1.0, 1.21, 2.4], [7.37, 4.17, 8.08], [3.7, 2.26, 1.89], [10.55, 6.44, 6.54], [9.21, 6.85, 2.51], [4.68, 6.47, 8.35], [4.84, 10.37, 7.94], [2.47, 4.92, 5.59], [0.58, 10.09, 10.59], [6.12, 8.67, 9.33], [1.52, 3.56, 1.54], [10.44, 5.28, 4.26], [9.75, 3.94, 1.78], [10.88, 2.95, 10.71], [10.81, 10.81, 4.47], [1.91, 3.89, 9.28], [2.91, 8.48, 7.5], [6.92, 6.11, 9.6], [3.1, 9.88, 9.72], [7.44, 5.9, 1.02]], "Si": [[8.43, 7.24, 1.08], [3.07, 8.31, 5.87], [2.72, 6.24, 4.65], [10.47, 6.26, 10.26], [1.1, 2.55, 9.66], [10.88, 2.26, 6.9], [9.49, 7.6, 7.13], [4.0, 10.56, 4.14], [7.19, 3.94, 6.44], [6.19, 4.84, 3.99], [5.11, 3.08, 1.96], [8.13, 5.52, 8.74], [10.13, 4.98, 5.83], [2.02, 10.73, 10.61], [5.85, 6.0, 1.37], [7.35, 8.95, 5.78], [3.28, 9.97, 8.12], [5.61, 7.03, 9.61], [2.61, 9.21, 2.03], [6.14, 9.41, 7.79], [5.35, 2.09, 5.05], [9.67, 0.93, 4.8], [6.77, 10.64, 3.72], [7.79, 1.02, 6.99], [1.12, 0.0, 3.47], [0.06, 3.96, 0.93]]}}, "density": {"method": "The volume that VASP's r²SCAN+rVV10 gave after the learned potential's quench.", "known_error": "It was 4% from the measured density (root mean square) in 45 oxide glasses and dense films.", "g_per_cm3": 3.63}, "thermal_conductivity": {"method": "Calculated by the harmonic theory of Allen and Feldman, in r²SCAN+rVV10 without spin, by our plane-wave PAW DFT code. That relaxed the cell's atoms again at its volume, to 0.003 eV/Å, and found its force constants by perturbation theory, at 500 eV and Γ. They were interpolated to 4×4×4 wavevectors, with the long-ranged forces of the Born charges. A mode's diffusivity sums its couplings to the others by the heat flux, and we gave that sum's delta function a Gaussian's standard deviation of 1.4 meV, which is four spacings of the lower half of the modes. The modes have Bose–Einstein statistics, and the structure is frozen at every temperature. Anharmonicity, the long free paths of sound waves, any electrons' heat and a film's interfaces are left out.", "known_error": "It usually reads low, and it failed its check on films. For about 55 bulk oxide glasses at room temperature, it gave a median 0.8 of the measured value, and 0.65 to 1.1 for eight in ten. About a quarter of those were measured as diffusivities, which we multiplied by our own heat capacities. For 19 oxide and nitride films the median was 0.8 too, but that range was 0.5 to 1.6, and it predicted the changes between one laboratory's films no better than assuming none. In–Zn and In–Ga–Zn oxides read 0.45 to 0.75, and no oxide of Hf or Zr could be checked. Other temperatures are nearly unchecked, and the cold values can be much lower still, as Si₃N₄'s was at 100 K.", "at_300_k_w_per_m_k": 0.797, "along_x_y_and_z_at_300_k_w_per_m_k": [0.717, 0.809, 0.866], "by_temperature_w_per_m_k": {"100 K": 0.357, "150 K": 0.521, "200 K": 0.642, "250 K": 0.731, "300 K": 0.797, "400 K": 0.887, "500 K": 0.943, "600 K": 0.978}}, "dielectric_response": {"method": "Perturbation theory in r²SCAN+rVV10 by our DFT code, on a shifted 2×2×2 mesh, with the ions' part from the harmonic modes at Γ. One soft mode can dominate that part in a cell.", "known_error": "These weren't themselves checked against measurements. In 356 oxide cells both constants were a median 2% above those of a method in VASP, whose static constant erred by about 25% against measured oxides. That one was 1.6 to 1.8 times too high for five of nine films with much La or Zr, and only 0.4 to 0.6 of the four highest measured constants, those of Nb₂O₅, SrTa₂O₆, LaLuO₃ and a bismuth borate.", "electronic_dielectric_constant": 3.26, "static_dielectric_constant": 10.6, "mean_born_charges_e": {"Al": 2.75, "La": 4.02, "N": -2.28, "O": -1.99, "Si": 3.19}}, "run_times": ["r²SCAN+rVV10 relaxation, perturbation theory with a field and Allen–Feldman sums in our DFT code (101 atoms): 416 s on 16 vCPUs (AMD EPYC)."]}